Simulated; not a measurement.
{"formula": "NiCoGaO4", "space_group": "P4_122", "property": "electric field gradients and quadrupole couplings", "method": {"name": "r²SCAN+U (U = 2.4 eV on Ni and 2.3 eV on Co)", "program": "our DFT code", "known_error": "In our tests on 74 crystals, none a known magnet or with a U, 83 quadrupole couplings lay typically 10% from the measured ones, but small ones can be far off, and in four salts with nearly degenerate d orbitals Fe's Mössbauer splittings were mostly 1.6 to 3 times too large."}, "notes": ["The gradients are for atoms at rest. Vzz is the tensor's principal value of largest size. A coupling is the size of eQVzz/h, for the isotope's tabulated quadrupole moment Q (Stone, IAEA, INDC(NDS)-0833, 2021). A site's number counts its element's sites in the structure's order.", "The gradient at Ni is less sure than the known error says. In our repeats of gradients over 0.3 × 10²¹ V/m² that passed our other checks, our DFT code's and VASP's sizes differed by over a quarter at 17 of 48 sites of Ni and 12 of 44 of Ir, against 4% of all others.", "The gradients are those of the magnetic state, whose order, uneven filling of the orbitals or slight distortion can give a site a gradient or an asymmetry that the structure's symmetry forbids. Where it makes a site's atoms differ, the largest is given. An NQR line leaves out the hyperfine field of that order, which would split it.", "The remaining notes are on the crystal's structure and ground state.", "In our tests on oxides of divalent Mn or Ni, the gap in r²SCAN with a U was mostly too narrow, by up to 1.8 eV.", "r²SCAN+U can choose the wrong magnetic order, or give one to a crystal that really has none."], "caution": "Some of these results are doubtful; see the notes after them.", "structure": {"cell": {"a": 5.779, "c": 8.102}, "sites": [["Ni", "4a", 0, 0.2489, 0], ["Co", "4b", 0.5, 0.2518, 0], ["Ga", "4c", 0.2533, 0.2533, 0.375], ["O", "8d", 0.0173, 0.264, 0.748], ["O", "8d", 0.2631, 0.486, 0.9868]], "relaxed_in": "r²SCAN+U (U = 2.4 eV on Ni and 2.3 eV on Co)", "starting_structure": "a guess, made by putting other elements into another crystal's structure, and relaxing or resizing it with learned potentials"}, "values": {"sites": {"Ni": {"Vzz_1e21_V_per_m2": -0.29, "asymmetry": 0.69, "isotope": "61Ni", "quadrupole_coupling_size_MHz": 1.12, "highest_NQR_line_MHz": 0.602}, "Co": {"Vzz_1e21_V_per_m2": -1.47, "asymmetry": 0.01, "isotope": "59Co", "quadrupole_coupling_size_MHz": 14.9, "highest_NQR_line_MHz": 3.2}, "Ga": {"Vzz_1e21_V_per_m2": -2.21, "asymmetry": 0.96, "Vzz_axis": "at 36° to its shortest bond (to O)", "isotope": "69Ga", "quadrupole_coupling_size_MHz": 9.13, "highest_NQR_line_MHz": 5.22}, "O1": {"Vzz_1e21_V_per_m2": 7.18, "asymmetry": 0.61, "isotope": "17O", "quadrupole_coupling_size_MHz": 4.44, "highest_NQR_line_MHz": 1.25}, "O2": {"Vzz_1e21_V_per_m2": -5.93, "asymmetry": 0.74, "isotope": "17O", "quadrupole_coupling_size_MHz": 3.67, "highest_NQR_line_MHz": 1.01}}}, "ground_state": {"method": "r²SCAN+U", "program": "our DFT code", "energy_above_hull_meV_per_atom": 0, "magnetic_order": "antiferromagnetic"}, "notes_on_the_results": {"notes": ["By Löwdin's projections, Ga's p orbital along the axis of Vzz holds 0.44 electrons, and the two across it 0.43 each on average. These counts move charge from anions to cations, so they compare only between sites with like neighbours, and to about 0.03 electron. In our tests an imbalance of under 0.2 electron followed the gradient poorly.", "Where the asymmetry is near 1, Vzz's sign and axis say little."]}, "run_times": {"this_property": ["Our DFT code, r²SCAN+U single point with electric field gradients (56 atoms, 96 k-points, spin-polarised): 11 min on 16 vCPUs (AMD EPYC).", "Our DFT code, r²SCAN+U single point (56 atoms, 96 k-points, spin-polarised): 12 min on 16 vCPUs (AMD EPYC).", "Together these used 6.2 vCPU-hours."]}}